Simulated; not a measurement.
{"formula": "BaSrMnTe3", "space_group": "Pnma", "property": "orbital make-up of the electronic states", "method": {"name": "r²SCAN+rVV10, with Löwdin's projections of the states", "program": "our DFT code", "known_error": "In our tests on 61 crystals, our DFT code and VASP agreed within 0.05 eV on a centre and 1 point on a share nine times in ten, but another choice of orbitals often changes a share by 10 to 60% of itself, and typically moves a centre by 0.1 eV, or by 0.3 for an early metal's d and 0.7 for a metal's p."}, "notes": ["Our DFT code projects the states on free atoms' orbitals, made orthogonal by Löwdin's method, and our own script averages over energy, so counts and shares are approximate.", "A shell's centre is the mean energy of the middle 80% of its filled states, over all its element's atoms, and its marks are the means around their 10% and 90% points. Its count includes its share of the bonds, so a formally empty shell has one too.", "Energies are from the valence-band top, and states are counted down to −12 eV, or −17 for Ba 5p, Te 5s and Te 5p. A shell may have gaps between its marks, so its centre is a mean and needn't be a level. Weight in a distant band can pull a mark far out, and the centre too.", "The shares of the highest filled and the lowest empty state are means over any states that are degenerate with them. Those within 0.3 eV can differ, since a flatter band nearby can outweigh that state.", "The rest of the states lies in shells that aren't named, such as most elements' outer s, or in no orbital, as between the atoms. Most metals' empty p shells aren't projected on, so their neighbours' counts and shares take in part of that weight.", "The empty d shells of Ba and Sr are projected on for the shares, and not for the counts.", "The d shells of Ba and Sr are wide enough to take in part of the neighbours' states, so their weight in the filled states can be too high.", "These states are calculated without spin–orbit coupling, which would split Ba 5p and Te 5p.", "The remaining notes are on the crystal's structure and ground state.", "Without a U, the gap in r²SCAN+rVV10 of a compound with moments on an open d shell can be several times too narrow.", "With spin–orbit coupling a gap in r²SCAN+rVV10 is usually too narrow, so it needn't be nearer the real one than the gap without.", "r²SCAN+rVV10 can choose the wrong magnetic order, or give one to a crystal that really has none."], "caution": "The crystal's structure or ground state is in some doubt; see the notes after the results.", "values": {"filled_shells": {"Ba 5p": {"electrons_per_atom": 6.0, "centre_eV": -13.19, "lower_mark_eV": -13.3, "upper_mark_eV": -12.7}, "Mn 3d": {"electrons_per_atom": 5.4, "centre_eV": -2.93, "lower_mark_eV": -3.6, "upper_mark_eV": -1.0}, "Te 5s": {"electrons_per_atom": 1.8, "centre_eV": -10.28, "lower_mark_eV": -10.8, "upper_mark_eV": -9.4}, "Te 5p": {"electrons_per_atom": 5.3, "centre_eV": -1.83, "lower_mark_eV": -3.4, "upper_mark_eV": -0.6}}, "shares_within_0.3_eV_of_the_valence_band_top_percent": {"Te 5p": 77, "Mn 3d": 13, "Ba 5d": 4, "Sr 4d": 2, "Te 5s": 1, "the rest": 3}, "shares_within_0.3_eV_of_the_conduction_band_bottom_percent": {"Mn 3d": 39, "Ba 5d": 32, "Sr 4d": 10, "Te 5p": 5, "the rest": 14}, "shares_of_the_highest_filled_state_percent": {"Te 5p": 80, "Mn 3d": 13, "Ba 5d": 3, "Sr 4d": 2, "the rest": 3}, "shares_of_the_lowest_empty_state_percent": {"Ba 5d": 35, "Sr 4d": 26, "Mn 3d": 23, "Te 5p": 3, "the rest": 12}}, "structure": {"cell": {"a": 9.586, "b": 4.586, "c": 18.953}, "sites": [["Ba", "4c", 0.2441, 0.25, 0.0389], ["Sr", "4c", 0.0742, 0.25, 0.7832], ["Mn", "4c", 0.1321, 0.25, 0.3624], ["Te", "4c", 0.0051, 0.25, 0.6014], ["Te", "4c", 0.1907, 0.25, 0.2236], ["Te", "4c", 0.3867, 0.25, 0.4216]], "relaxed_in": "r²SCAN+rVV10", "starting_structure": "a calculated one from the Open Quantum Materials Database"}, "ground_state": {"method": "r²SCAN+rVV10", "program": "our DFT code", "energy_above_hull_meV_per_atom": 23, "magnetic_order": "antiferromagnetic"}, "notes_on_the_results": {"notes": ["The highest energy at which Ba 5p holds most of the states is −13.05 eV, and the next band begins 2.00 eV above that.", "The remaining notes are on the crystal's structure and ground state.", "The ground state's band edges weren't searched for again with spin–orbit coupling, so its gap with that may be too wide."]}, "run_times": {"this_property": ["Our DFT code, r²SCAN+rVV10 single point with density of states, 2 runs (48 atoms, 3×3×3 k-mesh, 108-point k-mesh for the density of states, spin-polarised): 10 to 21 min each on 16 vCPUs.", "Of these, the runs added for the analysis of the shells (methods run: r²SCAN+rVV10) used 2.8 vCPU-hours.", "Of these, the runs added for the analysis of the band edges (methods run: r²SCAN+rVV10) used 5.7 vCPU-hours.", "A calculation may also rest on runs that weren't added for it."]}}